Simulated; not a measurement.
{"series": "Exchange of hydroxide, oxide or water for C₄H₆O₅, to give Ge(IV) with 1 × L-malate, at a net charge of q", "what_changes": "the net charge q, by protons", "about": "These values are gathered from the members' own records, and the series may have further members that aren't given here. A pair of members is compared in the methods that have both. The methods disagree on it if two put it in opposite orders, each by more than any stated margin, and it's otherwise too close to tell if one is within that margin. Signs are counted likewise. A percentage is null where the mean size is within the margin. Agreement between methods doesn't show that they're right.", "quantities": [{"quantity": "log₁₀ K of exchange, with 12 outer waters", "methods_and_checks": ["Single points in def2-TZVPD and SMD water, with any CCSD(T) in a local approximation (DLPNO) and near its basis limit, on B3LYP-D4's structures and vibrations of the lowest forms that a learned potential proposed, at 25 °C. Any CCSD(T) has ωB97M-V's outer waters. All methods share their arrangements, which scatter by about 6 kJ/mol a solute, so small differences between members may be chance. We found too few measured constants of this sort to check it. As a rough guide, this is the check of our binding constants. Against 553 binding constants that were measured, or follow from measured constants, ωB97M-V's values with 12 outer waters were 2.5 powers of ten off on average (50% of their mean size), with a mean error of +1.8."], "members": [{"member": "q = 0", "note": "[Ge(OH)₄] + C₄H₆O₅ ⇌ [Ge(C₄H₅O₅)(OH)₃] + H₂O.", "ωB97M-V": 0.3, "PBE0-D3(BJ)": 0.0, "r²SCAN-D4": 0.3}, {"member": "q = −1", "note": "[Ge(OH)₅]⁻ + C₄H₆O₅ ⇌ [Ge(C₄H₄O₅)(OH)₃]⁻ + 2 H₂O.", "ωB97M-V": 7.5, "PBE0-D3(BJ)": 8.6, "r²SCAN-D4": 6.0, "CCSD(T)": 8.4}, {"member": "q = −2", "note": "[Ge(OH)₆]²⁻ + C₄H₆O₅ ⇌ [Ge(C₄H₃O₅)(OH)₃]²⁻ + 3 H₂O.", "ωB97M-V": 15.5, "PBE0-D3(BJ)": 18.4, "r²SCAN-D4": 13.8, "CCSD(T)": 19.1}], "agreement": {"margin": 0.5, "all methods": {"on_each_member's_sign": {"agree": 2, "disagree": 0, "too_close_to_tell": 1}, "on_each_pair's_order": {"agree": 3, "disagree": 0}}, "PBE0-D3(BJ) against ωB97M-V": {"on_each_member's_sign": {"agree": 2, "disagree": 0, "too_close_to_tell": 1}, "on_each_pair's_order": {"agree": 3, "disagree": 0}, "mean_difference": 1.23, "mean_absolute_difference_as_percent_of_the_mean_size": 18.5, "mean_absolute_difference_in_changes_between_members_as_percent_of_their_mean_size": 21.1}, "r²SCAN-D4 against ωB97M-V": {"on_each_member's_sign": {"agree": 2, "disagree": 0, "too_close_to_tell": 1}, "on_each_pair's_order": {"agree": 3, "disagree": 0}, "mean_difference": -1.07, "mean_absolute_difference_as_percent_of_the_mean_size": 13.7, "mean_absolute_difference_in_changes_between_members_as_percent_of_their_mean_size": 11.2}, "CCSD(T) against ωB97M-V": {"on_each_member's_sign": {"agree": 2, "disagree": 0}, "on_each_pair's_order": {"agree": 1, "disagree": 0}, "mean_difference": 2.25, "mean_absolute_difference_as_percent_of_the_mean_size": 19.6, "mean_absolute_difference_in_changes_between_members_as_percent_of_their_mean_size": 33.8}}}, {"quantity": "log₁₀ K of exchange, with no outer waters", "methods_and_checks": ["Single points in def2-TZVPD and SMD water, with any CCSD(T) in a local approximation (DLPNO) and near its basis limit, on B3LYP-D4's structures and vibrations of the lowest forms that a learned potential proposed, at 25 °C. Each species' form was chosen by ωB97M-V, allowing for outer waters, and so needn't be its lowest without them, or in another method. We found too few measured constants of this sort to check it. As a rough guide, this is the check of our binding constants. Against 553 binding constants that were measured, or follow from measured constants, ωB97M-V's values with no outer waters were 9.3 powers of ten off on average (185% of their mean size), with a mean error of +9.3."], "members": [{"member": "q = 0", "note": "[Ge(OH)₄] + C₄H₆O₅ ⇌ [Ge(C₄H₅O₅)(OH)₃] + H₂O.", "ωB97M-V": -2.7, "PBE0-D3(BJ)": -3.0, "r²SCAN-D4": -2.6, "LC-ωPBE-D3(BJ)": -3.0, "CCSD(T)": -3.5}, {"member": "q = −1", "note": "[Ge(OH)₅]⁻ + C₄H₆O₅ ⇌ [Ge(C₄H₄O₅)(OH)₃]⁻ + 2 H₂O.", "ωB97M-V": 11.5, "PBE0-D3(BJ)": 12.9, "r²SCAN-D4": 11.8, "LC-ωPBE-D3(BJ)": 13.0, "CCSD(T)": 12.4}, {"member": "q = −2", "note": "[Ge(OH)₆]²⁻ + C₄H₆O₅ ⇌ [Ge(C₄H₃O₅)(OH)₃]²⁻ + 3 H₂O.", "ωB97M-V": 25.1, "PBE0-D3(BJ)": 27.0, "r²SCAN-D4": 24.7, "LC-ωPBE-D3(BJ)": 27.4, "CCSD(T)": 28.7}], "agreement": {"margin": 0.5, "all methods": {"on_each_member's_sign": {"agree": 3, "disagree": 0}, "on_each_pair's_order": {"agree": 3, "disagree": 0}}, "PBE0-D3(BJ) against ωB97M-V": {"on_each_member's_sign": {"agree": 3, "disagree": 0}, "on_each_pair's_order": {"agree": 3, "disagree": 0}, "mean_difference": 1.0, "mean_absolute_difference_as_percent_of_the_mean_size": 9.2, "mean_absolute_difference_in_changes_between_members_as_percent_of_their_mean_size": 7.9}, "r²SCAN-D4 against ωB97M-V": {"on_each_member's_sign": {"agree": 3, "disagree": 0}, "on_each_pair's_order": {"agree": 3, "disagree": 0}, "mean_difference": 0.0, "mean_absolute_difference_as_percent_of_the_mean_size": 2.0, "mean_absolute_difference_in_changes_between_members_as_percent_of_their_mean_size": 2.5}, "LC-ωPBE-D3(BJ) against ωB97M-V": {"on_each_member's_sign": {"agree": 3, "disagree": 0}, "on_each_pair's_order": {"agree": 3, "disagree": 0}, "mean_difference": 1.17, "mean_absolute_difference_as_percent_of_the_mean_size": 10.4, "mean_absolute_difference_in_changes_between_members_as_percent_of_their_mean_size": 9.4}, "CCSD(T) against ωB97M-V": {"on_each_member's_sign": {"agree": 3, "disagree": 0}, "on_each_pair's_order": {"agree": 3, "disagree": 0}, "mean_difference": 1.23, "mean_absolute_difference_as_percent_of_the_mean_size": 13.5, "mean_absolute_difference_in_changes_between_members_as_percent_of_their_mean_size": 15.8}}}, {"quantity": "the product's shortest bond from the centre to that ligand, in Å", "methods_and_checks": ["B3LYP-D4 in C-PCM water, with no outer waters. Each species' form was chosen by ωB97M-V, allowing for outer waters, and so needn't be its lowest without them, or in another method."], "members": [{"member": "q = 0", "note": "In [Ge(C₄H₅O₅)(OH)₃].", "B3LYP-D4": 1.792}, {"member": "q = −1", "note": "In [Ge(C₄H₄O₅)(OH)₃]⁻.", "B3LYP-D4": 1.84}, {"member": "q = −2", "note": "In [Ge(C₄H₃O₅)(OH)₃]²⁻.", "B3LYP-D4": 1.825}]}]}